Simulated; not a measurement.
{"formula": "UCl3·6H2O", "space_group": "P2/c", "property": "magnetic ordering temperature, exchange couplings and magnons", "method": {"name": "r²SCAN+rVV10 fit to collinear orders' energies, with a classical Monte Carlo", "program": "The DFT code and UppASD 6.0.2", "known_error": "Our tests had too few crystals with such spins to give its error."}, "notes": ["These values belong to the calculated collinear order, which may well not be the real one, and another order would have others.", "The couplings are from the energies of collinear orders, with the relaxed crystal held. 15 runs were made, in cells of up to 88 atoms. The k-meshes have 12 to 24 points.", "The Curie–Weiss temperature is much rougher than an ordering temperature, and can have the wrong sign where couplings compete.", "With the same couplings, quantum spins S would have mean-field and Curie–Weiss temperatures (S + 1)/S times as large as these classical ones.", "The remaining notes are on the crystal's structure and ground state.", "A partly filled 5f shell has several states in r²SCAN, and a calculation can end in one that is up to 0.1 eV per atom above the lowest, with another gap and another ranking of the magnetic orders.", "The ground state's moments on uranium are the spins alone, without the orbital moments that spin–orbit coupling brings. The real moments on uranium, and their order, may be quite different, or they may vanish.", "r²SCAN puts the filled 5f levels of uranium too high and the empty ones too low, so the real gap may be much wider than r²SCAN's, as it was by 1.5 to 2 eV in our tests of three dioxides.", "With spin–orbit coupling a gap in r²SCAN+rVV10 is usually too narrow, so it needn't be nearer the real one than the gap without.", "r²SCAN+rVV10 can choose the wrong magnetic order, or give one to a crystal that really has none."], "caution": "Some of these results are doubtful; see the notes after them.", "structure": {"cell": {"a": 7.989, "b": 6.53, "c": 12.103, "beta": 127.49}, "sites": [["U", "2e", 0, 0.1484, 0.25], ["O", "4g", 0.0592, 0.4264, 0.1396], ["O", "4g", 0.2715, 0.0455, 0.2187], ["O", "4g", 0.3391, 0.3052, 0.4438], ["H", "4g", 0.0271, 0.4488, 0.8918], ["H", "4g", 0.2004, 0.4723, 0.1755], ["H", "4g", 0.2594, 0.091, 0.1369], ["H", "4g", 0.337, 0.0893, 0.7413], ["H", "4g", 0.378, 0.3442, 0.5347], ["H", "4g", 0.4719, 0.2634, 0.4626], ["Cl", "2f", 0.5, 0.62, 0.25], ["Cl", "4g", 0.2094, 0.1804, 0.9479]], "relaxed_in": "r²SCAN+rVV10", "starting_structure": "a calculated one from the Materials Project"}, "values": {"curie_temperature_K": null}, "ground_state": {"method": "r²SCAN+rVV10", "program": "dft", "energy_above_hull_meV_per_atom": 3, "magnetic_order": "ferromagnetic", "kind_of_order_is_decided_in_this_method": false}, "notes_on_the_results": {"notes": ["Those differ slightly, which adds to the error of any difference between the runs, and can by itself fail a check.", "The fit is too poor for any of the figures below to be given as a value. Such a misfit comes from couplings of more than two spins, from orbitals that are filled differently in different orders, or from longer couplings than could be fitted.", "They are fitted to E = −Σ J e·e over pairs of unit vectors, so a positive J favours parallel spins. There are 6 couplings, out to 8.0 Å, which take in those of longer bonds. Of the couplings, 5 are too small to tell from none, and taken as none. The fit misses the energies by 0.75 meV per spin, where those energies span 2.7 meV per spin. The spins are U 3.0 μB, by the orders' net moments. Spin–orbit coupling is left out, and the functional describes the f moments of U badly, so what follows may be far from the truth.", "The chief couplings in meV, each with the first atom's number of such neighbours: U–U −0.53 (2 at 6.53 Å).", "All of one atom's couplings add up to: U −1.07 meV.", "Cooled in UppASD, the model ends in a spiral or canted state, 1.1 meV per spin below this order. In that state the U–U pairs at 6.53 Å that are parallel in this order have a mean cosine of −1.00. The gain is under twice what the fit misses its own energies by, so it doesn't show which state is really lower.", "In a classical Monte Carlo (UppASD) it is disordered even at a twenty-fifth of the 4.1 K of mean field, so no ordering temperature or magnons are given. Its couplings of over a twentieth of the strongest join the spins only into chains. The Curie–Weiss temperature is −4.1 K for these classical spins.", "The remaining notes are on the crystal's structure and ground state.", "The magnetic order is undecided, since the lowest states are too close to rank with confidence."]}, "run_times": {"this_property": ["r²SCAN+rVV10 single point, 13 runs (spin-polarised): from 56 s (44 atoms, 24 k-points) to 2.6 min (88 atoms, 12 k-points) on 16 vCPUs, summing to 19 min.", "r²SCAN+rVV10 single point, 2 runs (88 atoms, 12 k-points, spin-polarised): 19 to 23 s each on 16 vCPUs.", "UppASD, classical Heisenberg Monte Carlo temperature scan with the model's ground state (2 spins and 2 couplings per cell, supercells of some thousands of spins): 22 s on 16 vCPUs (AMD EPYC).", "Together these used 5.4 vCPU-hours."]}}